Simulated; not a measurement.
{"formula": "Cs2TlF6", "space_group": "Fm-3m", "property": "plasma frequency and Fermi velocity", "method": {"name": "r²SCAN", "program": "The DFT code and BoltzTraP2 26.3.1", "known_error": "In our tests on 28 metals, its plasma frequencies missed the measured ones by 13% in the median and were mostly too high, most of all in the magnets Fe and FeSn, at 1.7 and 2.6 times the measured."}, "notes": ["BoltzTraP2 interpolated the bands from 104 irreducible k-points. The sums over the Fermi surface are at 300 K, without spin–orbit coupling. The plasma frequency is Drude's, unscreened. All electrons are taken to have one mean free path λ, which isn't calculated. Correlations that make electrons heavier are left out.", "These are the figures of the magnetic order that is given, and can change much with that order.", "The remaining notes are on the crystal's structure and ground state.", "Without a U, r²SCAN can turn an insulating oxide or halide with moments into a metal.", "r²SCAN can give a metal moments that are too large, or that the real one lacks, and can choose the wrong order."], "caution": "The crystal's structure or ground state is in some doubt; see the notes after the results.", "values": {"plasma_frequency_eV": 0.62, "rms_fermi_velocity_1e5_m_per_s": 0.57, "resistivity_times_mean_free_path_1e-16_ohm_m2": 78.0, "spin_polarisation_of_current_percent": -100}, "structure": {"cell": {"a": 9.179}, "sites": [["Cs", "8c", 0.25, 0.25, 0.25], ["Tl", "4a", 0, 0, 0], ["F", "24e", 0.23, 0, 0]], "relaxed_in": "r²SCAN", "starting_structure": "a calculated one from the Alexandria database"}, "ground_state": {"method": "r²SCAN", "program": "dft", "energy_above_hull_meV_per_atom": 73, "magnetic_order": "ferromagnetic", "kind_of_order_is_decided_in_this_method": false}, "notes_on_the_results": {"notes": ["The mean plasma frequency is 0.00 eV for the majority spin and 0.62 eV for the minority spin, which add in squares. In these sums the two spins have 0.00 and 0.99 states per eV and atom. With one relaxation time, the current's spin polarisation is 100%, in favour of the minority spin.", "The remaining notes are on the crystal's structure and ground state.", "The magnetic order is undecided, since the lowest states are too close to rank with confidence."]}, "run_times": {"this_property": ["r²SCAN single point with band energies (9 atoms, 8×8×8 k-mesh, bands at 20 k-points, spin-polarised): 29 s on 4 vCPUs (Intel Xeon).", "r²SCAN single point with band energies, 4 runs (9 atoms, 8×8×8 k-mesh, spin-polarised): from 4 s (bands at 47 k-points) to 20 s (bands at 104 k-points) on 16 vCPUs, summing to 56 s.", "BoltzTraP2, band interpolation and Boltzmann transport, 3 runs (9 atoms, 2 bands): from 2 s (20 irreducible k-points) to 3 s (104 irreducible k-points) on 4 vCPUs (AMD EPYC), summing to 8 s.", "Together these used 17 vCPU-minutes."]}}